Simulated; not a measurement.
{"formula": "CsYSe4", "space_group": "P4/nbm", "property": "lattice thermal conductivity", "of": {"temperature_K": 600}, "method": {"name": "the phonons' Boltzmann equation with three-phonon, four-phonon and isotope scattering, and wave-like tunnelling between branches, on forces from r²SCAN+rVV10", "program": "The DFT code, phono3py 4.13 and FourPhonon 1.3, with our own scripts for the force constants", "known_error": "In our test of r²SCAN near 300 K on 7 crystals with such strongly damped phonons, it was typically a factor of 1.4 from the measured value, and mostly too low."}, "notes": ["The crystal is taken as perfectly ordered, and any mixing of its elements on one kind of site, as in a solid solution, would usually lower the conductivity, and greatly if their masses differ widely.", "The conductivity is a mean over directions, for the perfect lattice as it is at 0 K, whether or not that survives to this temperature.", "The force constants were fitted to the forces in 76 randomly displaced supercells, with Born charges found by perturbation theory with r²SCAN.", "The strongest bonds set the cubic forces' share, which says little of a loosely held atom.", "The carriers' medians are weighted by the heat that each mode carries, and that of the free path needn't be the product of the other two. These medians follow whichever modes still carry the heat, so more scattering can raise them.", "The carriers' speed along a direction is only its part that way, and the figures that name no direction are of the mean.", "Branches are counted from the lowest at each wavevector.", "The phonons' mesh has 847 wavevectors, and a listed mode's share of the heat is that of all its equivalent wavevectors together. The modes nearest Γ also stand for the longer waves that the mesh misses, so their shares, and those of the lowest frequencies, depend on the mesh.", "Tunnelling between branches is in the conductivity, and is left out of the shares of the heat and of the medians.", "Wavevectors q are in the reciprocal axes of the conventional cell."], "caution": "Some of these results are doubtful; see the notes after them.", "values": {"conductivity_W_per_m_K": 0.86, "conductivity_by_axis_W_per_m_K": {"a": 1.0, "b": 1.0, "c": 0.5}, "isotopically_pure_conductivity_W_per_m_K": 0.87, "conductivity_in_100_nm_grains_W_per_m_K": 0.72, "conductivity_by_axis_within_one_100_nm_grain_W_per_m_K": {"a": 0.88, "b": 0.88, "c": 0.4}, "frequency_below_which_heat_is_carried_in_100_nm_grains_cm-1": {"50%": 41, "90%": 102}, "percent_of_heat_by_the_lowest_three_branches_in_100_nm_grains": 57, "lattice_thermal_diffusivity_mm2_per_s": 0.61, "isochoric_heat_capacity_MJ_per_m3_K": 1.41, "heat_carriers": {"median_free_path_nm": 10, "median_speed_km_per_s": 2.0, "median_lifetime_ps": 5.1, "percent_of_heat_capacity_that_carries_half_the_heat": 0.87}, "heat_carriers_along_the_best_direction": {"median_speed_km_per_s": 1.6, "median_lifetime_ps": 4.1, "percent_of_heat_capacity_that_carries_half_the_heat": 0.7}, "heat_carriers_along_the_worst_direction": {"median_speed_km_per_s": 1.5, "median_lifetime_ps": 8.7, "percent_of_heat_capacity_that_carries_half_the_heat": 0.19}, "frequency_below_which_heat_is_carried_cm-1": {"50%": 34, "90%": 95}, "percent_of_heat_by_frequency_cm-1": {"0 to 20": 26, "20 to 40": 33, "40 to 60": 15, "60 to 80": 12, "80 to 100": 6, "100 to 120": 3, "120 to 140": 2, "over 140": 4}, "percent_of_heat_by_branch": {"1": 20, "2": 23, "3": 22, "4": 2, "5": 3, "6": 4, "7 to 36": 27}, "modes_that_carry_the_most_heat": [{"branch": 3, "at": "q = (1/11, 0, 0)", "equivalent_wavevectors": 4, "frequency_cm-1": 19, "speed_km_per_s": 3.7, "lifetime_ps": 31, "percent_of_heat": 6.0}, {"branch": 2, "at": "q = (1/11, 0, 0)", "equivalent_wavevectors": 4, "frequency_cm-1": 15, "speed_km_per_s": 3.0, "lifetime_ps": 32, "percent_of_heat": 4.0}, {"branch": 1, "at": "q = (1/11, 0, 1/7)", "equivalent_wavevectors": 8, "frequency_cm-1": 16, "speed_km_per_s": 2.2, "lifetime_ps": 32, "percent_of_heat": 3.9}, {"branch": 2, "at": "q = (1/11, 0, 1/7)", "equivalent_wavevectors": 8, "frequency_cm-1": 18, "speed_km_per_s": 2.7, "lifetime_ps": 16, "percent_of_heat": 3.0}, {"branch": 3, "at": "q = (1/11, 1/11, 0)", "equivalent_wavevectors": 4, "frequency_cm-1": 31, "speed_km_per_s": 4.0, "lifetime_ps": 14, "percent_of_heat": 2.7}, {"branch": 3, "at": "q = (1/11, 0, 1/7)", "equivalent_wavevectors": 8, "frequency_cm-1": 24, "speed_km_per_s": 3.2, "lifetime_ps": 8.8, "percent_of_heat": 2.3}, {"branch": 3, "at": "q = (1/11, 1/11, 1/7)", "equivalent_wavevectors": 8, "frequency_cm-1": 33, "speed_km_per_s": 3.7, "lifetime_ps": 7.4, "percent_of_heat": 2.3}, {"branch": 3, "at": "q = (0, 0, 1/7)", "equivalent_wavevectors": 2, "frequency_cm-1": 19, "speed_km_per_s": 3.5, "lifetime_ps": 20, "percent_of_heat": 2.0}], "heat_capacity_weighted_anharmonic_linewidth_percent_of_frequency": 5.8, "cubic_forces_at_classical_thermal_displacements_percent_of_harmonic": 29, "four_phonon_percent_of_heat_carrying_phonons_scattering": 12, "tunnelling_percent_of_conductivity": 17}, "structure": {"origin_choice": 2, "cell": {"a": 6.27, "c": 8.908}, "sites": [["Cs", "2a", 0.25, 0.25, 0], ["Y", "2b", 0.25, 0.25, 0.5], ["Se", "8m", 0.1146, 0.8854, 0.309]], "relaxed_in": "r²SCAN+rVV10", "starting_structure": "a calculated one, made by putting other elements into a structure from the Materials Project or the Crystallography Open Database and relaxing it with the learned potential PET-OMat"}, "ground_state": {"method": "r²SCAN+rVV10", "program": "dft", "energy_above_hull_meV_per_atom": 0, "magnetic_order": "none"}, "notes_on_the_results": {"notes": ["The conductivity would be 12% higher without four-phonon scattering, and unchanged in the relaxation-time approximation.", "Our own correction for the longest sound waves, which phono3py's mesh samples poorly, gives 11% of the conductivity.", "The grains' walls are taken to scatter every phonon. The conductivity in grains includes 0.15 W/(m K) of tunnelling, which was calculated again with the walls' scattering added to the modes' widths. The values by axis within one grain include tunnelling.", "Tunnelling isn't calculated again for the mean values without four-phonon scattering and with one isotope of each element, but is held at 0.15 W/(m K).", "By the fitted force constants, the lowest optical mode at Γ is 41 cm⁻¹, with 66% of its kinetic energy on Se, 20% on Y and 14% on Cs; and the lowest mode of the waves that double the cell, at Z, is 26 cm⁻¹, moving the atoms mostly perpendicular to c, with 77% of its kinetic energy on Se and 23% on Y. Under 40 cm⁻¹ the fit can be off by tens of cm⁻¹, and can hide a weak instability. A mode can be low because its atoms are heavy, so these shares needn't show which atom is held most loosely.", "At 600 K its phonons are strongly damped. Heat then also shifts their frequencies, which is left out, and can change the value by a third or more.", "A separate calculation of its harmonic spectrum, by frozen waves, found no imaginary mode at its own wavevectors.", "The remaining notes are on the crystal's structure and ground state.", "At its size, the gap in r²SCAN+rVV10 is typically 20 to 40% too narrow, by our tests, and can be under half the real one."]}, "run_times": {"this_property": ["Drawing of randomly displaced supercells: 1 s on 4 vCPUs (AMD EPYC).", "r²SCAN+rVV10 single point, 80 runs: from 6 s (36 atoms, 2×2×2 k-mesh) to 81 s (60 atoms, 6 k-points) on 16 vCPUs, summing to 28 min.", "r²SCAN DFPT permittivity and Born charges with their ground state (12 atoms, 64 k-points, further k-points of its own for the field's response): 31 s on 16 vCPUs (Intel Xeon).", "phono3py and FourPhonon, phonon Boltzmann transport with three-phonon scattering and randomly sampled four-phonon processes, after a fit of force constants to given forces (12 atoms, 847 three-phonon q-points): 3.3 min on 16 vCPUs (AMD EPYC).", "Together these used 8.5 vCPU-hours."]}}